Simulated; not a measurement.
{"formula": "CaTiWO6", "space_group": "P-31c", "property": "elastic stiffness", "method": {"name": "r²SCAN, from the stresses under strains of about 1% with the atoms relaxed, at 0 K", "program": "dft", "known_error": "In our tests of r²SCAN on semiconductors and insulators without moments, the bulk modulus was typically 6% from the measured one (167 crystals), and the shear modulus 4%, mostly too high (57)."}, "notes": ["The constants are the independent ones, in Voigt's notation, with x along a and y in the plane of a and b.", "The first three moduli are a polycrystal's, as Hill's means of Reuss's and Voigt's bounds, and they give the sound speeds and the Debye temperature. The hydrostatic bulk modulus is a single crystal's, in the limit of zero pressure. The minimum conductivity is Cahill's estimate of what vibrations alone would carry in the same solid fully disordered, at high temperature, and isn't the crystal's.", "An elastically stable crystal can still have unstable vibrations.", "The values leave out spin–orbit coupling.", "The remaining notes are on the crystal's structure and ground state.", "In a wide-gap oxide of Ti, V, Nb, Ta, Mo or W, the gap in r²SCAN is typically 0 to 15% below the measured edge of absorption, by our tests."], "structure": {"cell": {"a": 5.125, "c": 9.985}, "sites": [["Ca", "2b", 0, 0, 0], ["Ti", "2c", "1/3", "2/3", 0.25], ["W", "2d", "2/3", "1/3", 0.25], ["O", "12i", 0.0057, 0.3752, 0.6435]], "relaxed_in": "r²SCAN", "starting_structure": "a calculated one from the Alexandria database"}, "values": {"bulk_modulus_GPa": 117, "shear_modulus_GPa": 54.3, "young_modulus_GPa": 141, "poisson_ratio": 0.3, "elastically_stable": true, "elastic_constants_GPa": {"C11": 270, "C12": 133, "C13": 62.1, "C33": 119, "C44": 45.9, "C15": 18.0}, "density_g_per_cm3": 5.38, "hydrostatic_bulk_modulus_GPa": 103, "bulk_modulus_bounds_GPa": [103, 131], "shear_modulus_bounds_GPa": [49.7, 58.9], "universal_anisotropy_index": 1.2, "bulk_over_shear_modulus": 2.15, "young_moduli_along_x_y_z_GPa": [180, 180, 100], "linear_compressibilities_along_x_y_z_per_TPa": [1.42, 1.42, 6.9], "longitudinal_sound_speed_km_per_s": 5.93, "transverse_sound_speed_km_per_s": 3.18, "mean_sound_speed_km_per_s": 3.55, "debye_temperature_K": 454, "minimum_lattice_thermal_conductivity_W_per_m_K": 1.3}, "ground_state": {"method": "r²SCAN", "program": "dft", "energy_above_hull_meV_per_atom": 52, "magnetic_order": "none"}, "run_times": {"this_property": ["r²SCAN relaxation in a fixed cell for the elastic constants, 5 runs (18 atoms, 108 k-points): from 7 s (2 steps) to 21 s (6 steps) on 16 vCPUs (AMD EPYC), summing to 76 s."]}}